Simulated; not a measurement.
{"formula": "HfBi", "space_group": "Pmmn", "property": "one free layer's structure and bands, and the energy to peel it off the crystal", "method": {"name": "r²SCAN+rVV10", "program": "dft", "known_error": "In our tests its exfoliation energies lay within the wide scatter of measurements for three crystals and 35% under the one measurement for a fourth, and of gapless layers only graphene has been compared, whose work function it put 0.3 eV too low."}, "notes": ["The layer's values leave out spin–orbit coupling.", "The layer was relaxed with about 14 Å of vacuum between its images, keeping its symmetry, and wasn't tested for distortions or unstable vibrations. Its cell is converged to about 0.3% by its stress, with any steps made between relaxations in fixed cells.", "The space group and the ground state are the bulk crystal's, as are the sizes of the errors in the later notes, though their warnings about the method hold for the layer too."], "caution": "Some of these results are doubtful; see the notes after them.", "structure": {"free_layer": {"layer_group_in_its_standard_setting": "pmmn", "cell": {"a": 3.391, "b": 4.017, "gamma": 90.0}, "columns": ["element", "x", "y", "height_Å"], "atoms": [["Hf", 0.75, 0.75, -0.833], ["Hf", 0.25, 0.25, 0.833], ["Bi", 0.25, 0.25, -2.375], ["Bi", 0.75, 0.75, 2.375]], "relaxed_in": "r²SCAN+rVV10"}, "bulk_crystal": {"origin_choice": 2, "cell": {"a": 3.41, "b": 4.008, "c": 7.862}, "sites": [["Hf", "2a", 0.25, 0.25, 0.1072], ["Bi", "2a", 0.25, 0.25, 0.6979]], "relaxed_in": "r²SCAN+rVV10", "starting_structure": "a calculated one from the Alexandria database"}}, "values": {"exfoliation_energy_meV_per_Å2": 29.0, "exfoliation_energy_meV_per_atom": 99, "layer_band_gap_eV": 0.0, "layer_states_at_fermi_level_per_eV_per_atom": 0.34, "layer_work_function_eV": 4.2, "layer_magnetic_order": "none", "layer_thickness_between_outermost_nuclei_Å": 4.75, "layer_strain_when_freed_percent": {"least": -0.5, "greatest": 0.2}, "layer_spacing_in_the_crystal_Å": 7.86, "shortest_contact_between_layers_Å": 4.08}, "ground_state": {"method": "r²SCAN+rVV10", "program": "dft", "energy_above_hull_meV_per_atom": 30, "magnetic_order": "none"}, "notes_on_the_results": {"notes": ["The shortest contact between the crystal's layers is Bi–Bi, which may be partly a chemical bond, unlike those in the van der Waals crystals of our tests.", "The remaining notes are on the crystal's structure and ground state.", "The crystal lies 30 meV per atom above another structure of this formula, one from the Materials Project in space group Cmcm."]}, "run_times": {"this_property": ["r²SCAN+rVV10 single point, 3 runs (4 atoms, 2,016 k-points): 10 to 14 s each on 16 vCPUs (AMD EPYC), summing to 35 s.", "r²SCAN+rVV10 single point, 4 runs (4 atoms, 224 k-points, cell with vacuum): from 19 s to 37 s (spin-polarised) on 4 vCPUs (AMD EPYC), summing to 1.9 min.", "r²SCAN+rVV10 relaxation in a fixed cell, 4 runs (4 atoms, 224 k-points, cell with vacuum): from 9 s (3 steps) to 13 s (4 steps) on 16 vCPUs (AMD EPYC), summing to 44 s.", "r²SCAN+rVV10 single point with band energies (4 atoms, 224 k-points, bands at 186 k-points, cell with vacuum): 11 s on 16 vCPUs (AMD EPYC).", "Together these used 31 vCPU-minutes."]}}